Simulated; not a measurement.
{"formula": "LiMnGeO4", "space_group": "Imma", "property": "Bader charges", "method": {"name": "r²SCAN+U (U = 1.7 eV on Mn), with Bader's analysis of the density", "program": "our DFT code", "known_error": "In our tests on over 100 crystals, our DFT code's and VASP's mean charges of an element differed by 0.01 e in the median, and by about 0.3 e at most, in perchlorates, where our DFT code's match a calculation with all the electrons."}, "notes": ["Sites are numbered by element in the order of the structure's list, and are given only where an element's atoms differ by 0.05 e or more.", "A Bader charge is not an oxidation state: in a salt it's usually smaller, and in an alloy it also counts how the atoms share the space.", "Our own script averages the atoms' charges, and gives any maximum of the density on a bond between two like atoms of a non-metal or metalloid to those atoms.", "The remaining notes are on the crystal's structure and ground state.", "In our tests on oxides, the gap in r²SCAN with a U missed measured ones by 0.5 eV on average, and was about as often too wide as too narrow.", "r²SCAN+U can choose the wrong magnetic order, or give one to a crystal that really has none."], "structure": {"cell": {"a": 5.649, "b": 5.732, "c": 8.77}, "sites": [["Li", "4e", 0, 0.25, 0.6145], ["Mn", "4a", 0, 0, 0], ["Ge", "4c", 0.25, 0.25, 0.25], ["O", "8h", 0, 0.0295, 0.2519], ["O", "8i", 0.2277, 0.25, 0.0283]], "relaxed_in": "r²SCAN+U (U = 1.7 eV on Mn)", "starting_structure": "a guess, made by putting other elements into another crystal's structure, and relaxing or resizing it with learned potentials"}, "values": {"mean_charges_e": {"Li": 0.9, "Mn": 1.81, "Ge": 2.49, "O": -1.3}, "charges_of_unlike_sites_e": {"O1": -1.34, "O2": -1.26}, "mean_basin_volumes_Å3": {"Li": 3.2, "Mn": 8.0, "Ge": 6.2, "O": 13.4}}, "ground_state": {"method": "r²SCAN+U", "program": "our DFT code", "energy_above_hull_meV_per_atom": 0, "magnetic_order": "antiferromagnetic"}, "run_times": {"this_property": ["Our DFT code, r²SCAN+U single point with Bader charges (14 atoms, 300 k-points, spin-polarised): 35 s on 16 vCPUs (Intel Xeon)."]}}